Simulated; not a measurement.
{"formula": "FeAsSe", "space_group": "P2_1/c", "property": "relaxed structure and formation energy", "method": {"name": "r²SCAN", "program": "dft", "known_error": "On compounds other than oxides and halides in our tests, it missed measured formation enthalpies by 0.06 eV per atom and volumes by 1.6% on average. Its competing phases and elements may have used one too. Put on one zero, their energies agreed within 0.13 meV per atom in nine of ten, but about one magnetic run in fifty ended in another state."}, "notes": ["A learned potential took the relaxation's first steps, and DFT finished it. No distortion of lower symmetry was looked for, except any that an order of spins or orbitals brings, so the crystal may be unstable against one.", "The hull is built from a list of measured and predicted phases of these elements, in the same method. Most of those were relaxed by a learned potential and then loosely by DFT, which in a few left the potential's cell as it was.", "In our tests the cohesive energies of 22 transition metals missed by 0.4 eV per atom on average, and a compound carries its elements' errors in proportion."], "caution": "Some of these results are doubtful; see the notes after them.", "structure": {"cell": {"a": 5.897, "b": 5.838, "c": 5.937, "beta": 112.9}, "sites": [["Fe", "4e", 0.2242, 0.0002, 0.2091], ["As", "4e", 0.3571, 0.6362, 0.123], ["Se", "4e", 0.1558, 0.1313, 0.8218]], "relaxed_in": "r²SCAN", "before_relaxation": {"source": "a calculated one from the Materials Project", "space_group": "P2_1/c", "cell": {"a": 5.893, "b": 5.836, "c": 5.935, "beta": 112.87}, "sites": [["Fe", "4e", 0.2244, 0.0004, 0.2089], ["As", "4e", 0.3573, 0.6367, 0.1224], ["Se", "4e", 0.1556, 0.131, 0.8215]]}}, "values": {"formation_energy_eV_per_atom": -0.203, "energy_above_hull_meV_per_atom": 82, "cohesive_energy_eV_per_atom": 3.56, "band_gap_eV": 0.56, "gap_is_direct": false, "least_direct_gap_eV": 0.74, "density_g_per_cm3": 7.4, "volume_Å3_per_atom": 15.69, "magnetic_order": "none", "dimensions_of_bonding": 3, "is_polar": false, "nearest_neighbours_Å": {"Fe–Se": 2.3, "Fe–As": 2.39}, "neighbours": {"Fe": "3 Se (1 at 2.30, 1 at 2.31 and 1 at 2.33 Å), 3 As (1 at 2.39 and 2 at 2.41 Å) and 1 Fe at 2.84 Å [FeSe₃As₃ octahedron, angles 79 to 104°]", "As": "3 Fe (1 at 2.39 and 2 at 2.41 Å) and 1 Se at 2.52 Å", "Se": "3 Fe (1 at 2.30, 1 at 2.31 and 1 at 2.33 Å) and 1 As at 2.52 Å"}, "lowest_mixture_of_other_formulas": [{"formula": "Fe4Se5", "space_group": "P4/n", "share_of_atoms": 0.6, "formation_energy_eV_per_atom": -0.429, "structure_is_from": "our own calculations"}, {"formula": "FeAs2", "space_group": "Pnnm", "share_of_atoms": 0.2, "formation_energy_eV_per_atom": -0.134, "structure_is_from": "the Materials Project"}, {"formula": "As", "share_of_atoms": 0.2}], "energy_above_that_mixture_meV_per_atom": 82}, "measured": ["Measured: band gap 0.6 eV (Arrhenius slope of resistivity).", "Measured: band gap 0.6 eV (arsenopyrite type, ceramic, thermal gap, from resistivity at 600-900 K, resistivity vs temperature).", "Measured: density 7.24 g/cm³ (arsenopyrite type, 298 K, X-ray density)."], "notes_on_the_results": {"notes": ["With a gap as narrow as this crystal's, r²SCAN can put the wrong valley lowest, as it does in Ge.", "Through its 3 Se, Fe shares an edge with 1 Fe, and corners with 4 Fe (Fe–Se–Fe 124 to 128°). That count leaves out As.", "The formation energy is relative to ferromagnetic bcc Fe, black As (not its usual form) and trigonal Se.", "Another structure of this formula, one built by analogy with a form of CoAsSe, in space group Pbca, lies 1 meV per atom below the crystal, which counts as a tie, and has nearly the same volume.", "The relaxed crystal is itself among the listed phases, one from the Materials Project, and the Materials Project or the COD lists a sample in its space group.", "No moments survive from a start with parallel spins.", "The band gap is indirect, from the zone-boundary point k = (0.5, 0, 0) to Γ. The least direct gap lies at a point near k = (0.42, 0, −0.08). Here k is in the reciprocal axes of the conventional cell.", "At its size, the gap in r²SCAN is typically 20 to 40% too narrow, by our tests, and can be under half the real one."]}, "run_times": {"relaxation_and_ground_state": ["r²SCAN single point, 3 runs (12 atoms): from 14 s (48 k-points, spin-polarised) to 20 s (256 k-points) on 4 vCPUs (AMD EPYC), summing to 51 s.", "r²SCAN relaxation (12 atoms, 5×5×5 k-mesh, 6 steps): 11 s on 16 vCPUs (AMD EPYC).", "r²SCAN single point with band energies (12 atoms, 128 k-points, bands at 200 k-points): 13 s on 16 vCPUs (Intel Xeon).", "r²SCAN single point with band energies (12 atoms, 128 k-points, bands at 44 k-points): 18 s on 4 vCPUs (AMD EPYC).", "Together these used 11 vCPU-minutes."]}}